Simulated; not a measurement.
{"formula": "MgZrIrPd", "space_group": "F-43m", "property": "relaxed structure and formation energy", "method": {"name": "r²SCAN", "program": "our DFT code", "known_error": "On alloys and other crystals with few anions or none in our tests, it missed measured formation enthalpies by 0.05 eV per atom and volumes by 1.5% on average. Its competing phases and elements may have used any of our builds. Put on one zero, their energies agreed within 0.13 meV per atom in nine of ten, but about one magnetic run in fifty ended in another state."}, "notes": ["A learned potential took the relaxation's first steps, and DFT finished it. No distortion of lower symmetry was looked for, except any that an order of spins or orbitals brings, so the crystal may be unstable against one.", "The values with spin–orbit coupling rest on a further run, with no atom moved. All the others leave it out. In our tests on six compounds, our DFT code and VASP differed by 0.01 eV per atom on average in the coupling's effect on the formation energy.", "The hull is built from a list of measured and predicted phases of these elements, in the same method. Most of those were relaxed by a learned potential and then loosely by DFT, which in a few left the potential's cell as it was.", "In our tests the cohesive energies of 22 transition metals missed by 0.4 eV per atom on average, and a compound carries its elements' errors in proportion.", "The states at the Fermi level are averaged over about 0.1 eV.", "Our list of phases has no other structure of this formula, so none was compared."], "values": {"formation_energy_eV_per_atom": -0.778, "energy_above_hull_meV_per_atom": 67, "cohesive_energy_eV_per_atom": 5.43, "band_gap_eV": 0.0, "states_at_fermi_level_per_eV_per_atom": 0.51, "unenhanced_sommerfeld_coefficient_mJ_per_K2_per_mol_of_atoms": 1.2, "density_g_per_cm3": 10.25, "volume_Å3_per_atom": 16.77, "magnetic_order": "none", "formation_energy_with_spin_orbit_eV_per_atom": -0.766, "band_gap_with_spin_orbit_eV": 0.0, "states_at_fermi_level_with_spin_orbit_per_eV_per_atom": 0.54, "dimensions_of_bonding": 3, "is_polar": false, "nearest_neighbours_Å": {"Mg–Ir": 2.79, "Mg–Pd": 2.79, "Zr–Ir": 2.79}, "neighbours": {"Mg": "4 Ir at 2.79 Å, 4 Pd at 2.79 Å and 6 Zr at 3.22 Å", "Zr": "4 Ir at 2.79 Å, 4 Pd at 2.79 Å and 6 Mg at 3.22 Å", "Ir": "4 Mg at 2.79 Å, 4 Zr at 2.79 Å and 6 Pd at 3.22 Å", "Pd": "4 Mg at 2.79 Å, 4 Zr at 2.79 Å and 6 Ir at 3.22 Å"}, "lowest_mixture_of_other_formulas": [{"formula": "ZrIr", "space_group": "Cmcm", "share_of_atoms": 0.5, "formation_energy_eV_per_atom": -0.972, "structure_is_from": "the Materials Project"}, {"formula": "MgPd", "space_group": "Pm-3m", "share_of_atoms": 0.5, "formation_energy_eV_per_atom": -0.717, "structure_is_from": "the Materials Project"}], "energy_above_that_mixture_meV_per_atom": 67}, "structure": {"cell": {"a": 6.45}, "sites": [["Mg", "4a", 0, 0, 0], ["Zr", "4b", 0.5, 0.5, 0.5], ["Ir", "4c", 0.25, 0.25, 0.25], ["Pd", "4d", 0.75, 0.75, 0.75]], "relaxed_in": "r²SCAN", "before_relaxation": {"source": "a calculated one from the Alexandria database", "space_group": "F-43m", "cell": {"a": 6.498}, "sites": [["Mg", "4a", 0, 0, 0], ["Zr", "4b", 0.5, 0.5, 0.5], ["Ir", "4c", 0.25, 0.25, 0.25], ["Pd", "4d", 0.75, 0.75, 0.75]]}}, "notes_on_the_results": {"notes": ["The formation energy is relative to hcp Mg, ω-Zr (lower in r²SCAN than its usual form), fcc Ir and fcc Pd (ferromagnetic in r²SCAN, unlike the real metal; the moments lower that metal by about 10 meV per Pd atom).", "No lower state came from starting with parallel or opposed spins."]}, "run_times": {"relaxation_and_ground_state": ["The learned potential PET-MAD, first guess at the structure, which DFT may not use (4 atoms): 11 s on 4 vCPUs (AMD EPYC).", "Our DFT code, r²SCAN single point, 7 runs: from 5 s (4 atoms, 8×8×8 k-mesh, spin-polarised, light settings) to 16 s (8 atoms, 256 k-points, spin-polarised, light settings) on 4 vCPUs, summing to 63 s.", "Our DFT code, r²SCAN relaxation, 2 runs (4 atoms, 4 steps): 7 s (8×8×8 k-mesh) and 19 s (15×15×15 k-mesh) on 4 vCPUs (Intel Xeon).", "Our DFT code, r²SCAN single point with band energies (4 atoms, 9×9×9 k-mesh, bands at 132 k-points): 31 s on 4 vCPUs (AMD EPYC).", "Our DFT code, r²SCAN single point with density of states (4 atoms, 13×13×13 k-mesh): 13 s on 4 vCPUs (AMD EPYC).", "Our DFT code, r²SCAN+SOC single point with density of states (4 atoms, 13×13×13 k-mesh): 13 s on 16 vCPUs (AMD EPYC).", "Together these used 13 vCPU-minutes."]}}